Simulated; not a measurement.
{"property": "capture of carriers at a defect's level", "host": "silicon", "formula": "Si", "space_group": "Fd-3m", "defect": "Ti on a site of Si", "symbol": "Ti_Si", "level": "(0/-1)", "series": ["Capture at the levels of Ti_Si in silicon", "Capture at the (0/-1) level of Ti_Si in silicon, alone and with a neighbouring defect", "Capture at the (0/-1) level of defects on a site of Si in silicon", "Capture at the (0/-1) level of Ti on a group-IV site, in several hosts"], "method": "Every value is calculated by DFT, and not measured, in our plane-wave PAW DFT code. Each is under its method's name: the screened hybrid HSE06; DD-r²SCAN, which is r²SCAN with a share of 1/ε∞ = 0.089 of unscreened exact exchange; the middle-range hybrid HISS; or plain r²SCAN, whose gap is too narrow. The cell has 216 sites, on r²SCAN's lattice, with a shifted 2×2×2 k-mesh and smooth cutoffs centred on 330 eV (HSE06 and HISS) and 360 eV (DD-r²SCAN and r²SCAN). Each charge's start came from a search of many sites, shapes and spins in r²SCAN and HSE06. HSE06 relaxed those starts. To find two states that a downhill path joins, one charge's structure is then given the other charge and relaxed. Each method relaxed both states at those spins, and followed each along the line through the minima, with closed shells kept unpolarised. Lower electronic states were searched for at both minima's structures, and not at the other points. The points take a looser SCF tolerance than the default, which moved a test's energy by under 0.2 meV. Where the carrier leaves its orbital on the defect, the difference of the two curves is extended as a straight line. Levels have Kumagai and Oba's correction (Phys. Rev. B 89, 195205), and count from that method's own band edges. Cross-sections follow Alkauskas, Yan and Van de Walle (Phys. Rev. B 90, 075202), on each method's anharmonic curves. All take HSE06's electron–phonon coupling with the bands within 26 meV of the edge, uncorrected for the cell's charge, and a point charge's Sommerfeld factor at HSE06's harmonic mean mass. That analysis is by our own code. There is no spin–orbit coupling, dispersion term, vibrational entropy or narrowing of the gap by vibrations.", "lab_check": {"result": "This kind missed most of the marks that were set before it was compared with measurements. Only its levels passed. The figures are HSE06's, mostly for Si, Ge and GaN, and no gate oxide or silicon nitride was checked.", "levels": "Passed in HSE06 and DD-r²SCAN, and missed in the other two. 55 of 57 were found, and missed by 0.13 eV on average (10% of the gap), and by up to 0.67. DD-r²SCAN's missed by 0.13, HISS's by 0.18 and r²SCAN's by 0.28. Differences within a host missed by 0.14 eV, which is 90% of their mean size, though those over 0.2 eV had the right sign in 93% of pairs. The only three in oxides (Ga₂O₃ and ZnO) were all about 0.4 eV too shallow (34 to 71% of their depth). HSE06's gaps of GaN and AlN are 8% too narrow, and the other hybrids' 5 to 16% too wide. Oxides' gaps may be further off.", "relaxation_energies": "Missed. 20 were too large by 0.17 eV on average (53% of the measured mean), as an offset and not a factor, and the other hybrids' were larger still. In GaN about 0.07 eV of that comes from how the measured ones are defined. Changes within a host were good to 28%, and those over 0.1 eV had the right sign in 96% of pairs. Ten phonon energies were 37% too low, largely as they leave out the ions beyond the cell.", "light": "Missed. All 16 energies were too low, by 0.45 eV on average (17%; DD-r²SCAN's missed by 12% and HISS's by 11%) and by up to 1.3 in ZnO, though changes over 0.2 eV within a host all had the right sign. Ten widths in GaN were within 11% on average, but their order was unreliable.", "cross_sections": "Missed badly. 30 of 44 got a value. The 16 that release under three times their relaxation energy were off by a median factor of 10, and by up to 10⁵. The other 14 were off by a median factor of about 6,000, and by up to 10¹⁰ or more, nearly all too low, as were all 7 at attractive centres.", "barriers": "Missed. The cross-sections' own had a value for only 11, which missed by 0.02 eV on average, or as much as their size. Of the 16 classical barriers on the curves, 8 were under 0.1 eV, and the rest were 0.12 to 2.3 eV. So a high barrier or a small cross-section here doesn't show that the real capture is slow."}, "known_error": "A random sample, of 69 levels of 25 defects, was repeated in HSE06 in a cell about twice as large, at one k-point. In gaps over 2 eV the levels moved by 0.3% of the gap on average, the relaxation energies by 1.5% of their mean and the barriers by 5% of theirs. In narrower gaps those were 1.3%, 7% and 27%, the last mostly in a few cases. Cross-sections typically moved under twofold, but at worst by over 10⁵ (in Ge). By the later, fuller set of those repeats, about one in nine distances between the minima, and one in seven Huang–Rhys factors, moved by 10% or more. Searching 26 crossings in all coordinates changed their barriers by about 20% of their mean, and lowered 5 by over 0.1 eV. In a small cell, VASP's HSE06 repeated 172 sums of the two relaxation energies to 0.3% of their mean in the wider gaps, and to 0.5% in the narrower. In one more it ended in another electronic state, and was 55% higher. A barrier that rests on an extended curve is rough. Searching 47 defects again, with three times the random moves, found a state that was over 0.1 eV lower at 5 of their 154 stable charges (3%), all in oxides.", "definitions": "Q is the mass-weighted distance along the straight line from the higher charge's minimum (x = 0) to the lower's (x = 1). A charge's relaxation energy is its energy at the other's structure above its own minimum. Its phonon energy is from the cell's curvature along Q about that minimum, and its Huang–Rhys factor counts the phonons in its relaxation. A barrier on the curves is the least classical energy at which the two states meet, with the carrier at its band's edge. Tunnelling or a crossing off the line can make a real activation energy far lower, and a repulsive centre's field adds to it. Marcus's is (released − λ)²/4λ, for the mean relaxation energy λ, where the two are within twofold. A capture is inverted if it releases more than the final charge's relaxation energy. Light's energies are vertical ones, between the level and that band's edge. They're given where they lie in the gap and both charges keep the carrier on the defect, and don't show that it glows. A width is at half height, for a Gaussian. It takes one vibration along the line for all those in the cell, and so is narrower than they would give wherever soft and stiff ones both take part. A cross-section is for direct capture by many phonons alone, into one final structure, and is the coefficient over √(3kT/m), with the density-of-states mass. It leaves out capture through excited or hydrogen-like states, other vibrations, Auger capture and light, so a real one can be far larger. The carrier is taken to be in its band, though many oxides trap holes by themselves. A host's atom between the sites, with an empty site beside it, has sometimes just swung aside by about 1 Å, with its bonds whole. A small v is a vacancy.", "notes_with_values_in_HSE06_unless_they_name_another_method": ["Some of these results are doubtful; see the notes after them."], "band_gap_eV": {"HSE06": 1.14, "DD-r²SCAN": 1.15, "HISS": 1.42, "r²SCAN": 0.77}, "level_above_valence_band_eV": {"HSE06": 0.95, "DD-r²SCAN": 0.98, "HISS": 0.98, "r²SCAN": 0.8}, "distance_between_the_minima_u½Å": {"HSE06": 0.61, "DD-r²SCAN": 0.59, "HISS": 0.63, "r²SCAN": 0.54}, "longest_move_of_an_atom_Å": {"HSE06": 0.02, "DD-r²SCAN": 0.02, "HISS": 0.02, "r²SCAN": 0.02}, "states": [{"charge": 0, "net_spin_μB": 0, "structure_in_HSE06": "One Ti lies on a 4-fold site of Si, with 4 Si at 2.50 Å.", "relaxation_energy_eV": {"HSE06": 0.03, "DD-r²SCAN": 0.03, "HISS": 0.04, "r²SCAN": 0.02}, "phonon_energy_meV": {"HSE06": 26, "DD-r²SCAN": 26, "HISS": 29, "r²SCAN": 26}, "Huang_Rhys_factor": {"HSE06": 1.2, "DD-r²SCAN": 1.1, "HISS": 1.4, "r²SCAN": 0.9}}, {"charge": -1, "net_spin_μB": 1, "structure_in_HSE06": "One Ti lies on a 4-fold site of Si, with 4 Si at 2.50 Å.", "relaxation_energy_eV": {"HSE06": 0.03, "DD-r²SCAN": 0.03, "HISS": 0.04, "r²SCAN": 0.02}, "phonon_energy_meV": {"HSE06": 26, "DD-r²SCAN": 26, "HISS": 29, "r²SCAN": 25}, "Huang_Rhys_factor": {"HSE06": 1.2, "DD-r²SCAN": 1.1, "HISS": 1.3, "r²SCAN": 0.89}}], "electron_capture": {"reaction": "Ti_Si(0) + e⁻ → Ti_Si(-1)", "centre": "neutral", "energy_released_eV": {"HSE06": 0.19, "DD-r²SCAN": 0.17, "HISS": 0.44, "r²SCAN": -0.03}, "barrier_rests_on_an_extended_curve_in": "HSE06, DD-r²SCAN and HISS", "barrier_on_the_curves_eV": {"HSE06": 0.22, "DD-r²SCAN": 0.19, "HISS": 1.09, "r²SCAN": 0.03}, "Marcus's_barrier_eV": {"HSE06": 0.21, "DD-r²SCAN": 0.18, "HISS": 1.02, "r²SCAN": 0.03}, "emitted_light_eV": {"HSE06": 0.16, "DD-r²SCAN": 0.14, "HISS": 0.4}, "its_width_at_0_K_eV": {"HSE06": 0.07, "DD-r²SCAN": 0.06, "HISS": 0.08}, "absorbed_light_that_frees_the_carrier_eV": {"HSE06": 0.22, "DD-r²SCAN": 0.2, "HISS": 0.47}, "doubts_on_the_cross_section": "In HSE06 the capture releases over three times its relaxation energy, where one vibration gives far too little, and other routes usually take over.", "direct_multiphonon_cross_section_at_300_K_cm²": {"HSE06": 2.1e-17, "DD-r²SCAN": 4e-17, "HISS": 6.7e-23, "r²SCAN": 1e-17}, "its_range_among_the_hybrids_in_decades": 5.8, "in_HSE06": {"coupling_eV_per_u½Å": 0.0078, "coupling_taken_at": "Ti_Si(-1)", "Sommerfeld_factor_at_300_K": 1.0, "coefficient_at_300_K_cm³_per_s": 4.3e-10, "cross_section_cm²": {"150 K": 7.9e-18, "450 K": 4.4e-17}, "its_activation_energy_near_300_K_eV": 0.05}}, "hole_capture": {"reaction": "Ti_Si(-1) + h⁺ → Ti_Si(0)", "centre": "attractive", "energy_released_eV": {"HSE06": 0.95, "DD-r²SCAN": 0.98, "HISS": 0.98, "r²SCAN": 0.8}, "barrier_on_the_curves_eV": {"HSE06": "over 2.5", "DD-r²SCAN": "over 2.5", "HISS": "over 2.5", "r²SCAN": "over 2.5"}, "Marcus's_barrier_eV": {"HSE06": "over 2.5", "DD-r²SCAN": "over 2.5", "HISS": "over 2.5", "r²SCAN": "over 2.5"}, "emitted_light_eV": {"HSE06": 0.92, "DD-r²SCAN": 0.95, "HISS": 0.95}, "its_width_at_0_K_eV": {"HSE06": 0.07, "DD-r²SCAN": 0.06, "HISS": 0.08}, "absorbed_light_that_frees_the_carrier_eV": {"HSE06": 0.98, "DD-r²SCAN": 1.01, "HISS": 1.02}, "doubts_on_the_cross_section": "In HSE06 the capture releases over three times its relaxation energy, where one vibration gives far too little, and other routes usually take over. The coupling along the line is very weak, as it is where symmetry forbids it, so other vibrations, or a band just past the edge, may carry the capture. An attractive centre often captures much faster through its hydrogen-like states.", "direct_multiphonon_cross_section_at_300_K_cm²": {"HSE06": "under 1e-24", "DD-r²SCAN": "under 1e-24", "HISS": "under 1e-24", "r²SCAN": "under 1e-24"}, "in_HSE06": {"coupling_eV_per_u½Å": 0.0002, "coupling_taken_at": "Ti_Si(-1)", "Sommerfeld_factor_at_300_K": 6.9}}, "agreement_between_methods": {"the_level_lies": {"in the gap's upper half": "HSE06, DD-r²SCAN and HISS", "outside the gap": "r²SCAN"}, "the_lower_barrier_on_the_curves_is": {"the electron's": "HSE06, DD-r²SCAN, HISS and r²SCAN"}, "the_electron's_capture_is": {"inverted": "HSE06, DD-r²SCAN and HISS", "not inverted": "r²SCAN"}, "the_hole's_capture_is": {"inverted": "HSE06, DD-r²SCAN, HISS and r²SCAN"}, "range_of_λ_among_the_hybrids_as_percent_of_its_mean": 31}, "atoms_in_HSE06": {"orbital_that_takes_the_carrier": "By Löwdin's projections at x = 0.5 and one k-point, which can make like atoms differ, it has 85% on Ti1 (mostly d), and 1% on the half of the atoms that is furthest from the defect.", "bonds_and_near_distances_that_change_most_Å_from_0_to_-1": ["Si13–Si3 2.345 → 2.333", "Si11–Si3 2.345 → 2.333", "Si12–Si4 2.345 → 2.333", "Si1–Si6 2.345 → 2.333", "Si7–Si1 2.345 → 2.333", "Si5–Si2 2.345 → 2.333"], "columns": "atom | place at x = 0, in Å from the defect's middle | move to x = 1, in Å | moments at x = 0 and 1, in μB", "nearest_atoms": ["Ti1 | 0.00 0.00 0.00 | 0.00 0.00 0.00 | 0.00 0.86", "Si1 | 1.44 1.44 1.44 | -0.01 -0.01 0.01 | 0.00 0.02", "Si2 | -1.45 -1.44 1.44 | 0.01 0.01 0.01 | 0.00 0.02", "Si3 | 1.44 -1.44 -1.45 | -0.01 0.01 -0.02 | 0.00 0.02", "Si4 | -1.44 1.44 -1.45 | 0.01 -0.01 -0.01 | 0.00 0.02", "Si5 | 0.00 -2.75 2.75 | -0.02 0.00 0.01 | 0.00 0.01", "Si6 | 0.00 2.75 2.75 | 0.02 0.00 0.01 | 0.00 0.01", "Si7 | 2.75 0.00 2.75 | 0.00 0.02 0.01 | 0.00 0.01", "Si8 | -2.75 -2.75 -0.01 | 0.01 0.01 0.01 | 0.00 0.00", "Si9 | 2.75 2.75 -0.01 | -0.01 -0.01 0.01 | 0.00 0.00", "Si10 | 2.75 -2.75 0.00 | -0.01 0.01 -0.01 | 0.00 0.00", "Si11 | 2.75 0.00 -2.75 | 0.00 -0.02 -0.01 | 0.00 0.01", "Si12 | -2.75 0.00 -2.75 | 0.00 0.02 -0.01 | 0.00 0.01", "Si13 | 0.00 -2.75 -2.75 | 0.02 0.00 -0.01 | 0.00 0.01"]}, "curves_in_HSE06": {"columns": "x | Q in u½Å | the cell's energy in eV above its own minimum, of Ti_Si(0) | of Ti_Si(-1). Brackets mark a point that the curve leaves out, as one charge's electrons are changing their state there or before it, and a dash one that wasn't obtained.", "points": ["-9.36 | -5.67 | 2.594 | –", "-6.83 | -4.14 | 1.395 | –", "-4.45 | -2.69 | 0.597 | (0.801)", "-2.14 | -1.30 | 0.139 | 0.298", "0.00 | 0.00 | 0.000 | 0.030", "0.50 | 0.30 | 0.008 | 0.008", "1.00 | 0.61 | 0.031 | 0.000", "3.14 | 1.90 | 0.307 | 0.141", "5.41 | 3.28 | 0.910 | 0.602", "7.71 | 4.67 | 1.853 | 1.401", "10.12 | 6.13 | 3.198 | 2.600"]}, "host_crystal": {"primitive_cell_Å": ["0.0000 2.7221 -2.7221", "-2.7221 -2.7221 0.0000", "0.0000 2.7221 2.7221"], "supercell_matrix": [[-3, -6, -3], [-3, 0, 3], [-3, 0, -3]], "nearest_image_Å": 16.3, "means_over_directions_in_HSE06": {"optical_permittivity": 11.22, "static_permittivity": 11.2}, "masses_of_one_band_and_valley_in_HSE06": {"electron": {"density_of_states": 0.32, "harmonic_mean": 0.26}, "hole": {"density_of_states": 0.57, "harmonic_mean": 0.22}}}, "notes_on_the_results": {"notes_with_values_in_HSE06_unless_they_name_another_method": ["In r²SCAN the level lies outside the gap, so one of the two charges would give up its carrier to a band."]}, "run_times": ["HSE06 relaxation and search for lower electronic states in our DFT code, 3 runs (216 atoms): 27 to 51 s each on one H200.", "HSE06 in our DFT code: both charges' relaxations, the points of both curves, and the searches for lower electronic states (216 atoms): 348 s on one H200.", "HSE06 relaxation of the perfect supercell, and band edges in the primitive cell, in our DFT code (216 atoms): 14 s on one H100.", "HSE06 electron–phonon couplings with the band edges in our DFT code (216 atoms): 228 s on one H200.", "DD-r²SCAN in our DFT code: both charges' relaxations, the points of both curves, and the searches for lower electronic states (216 atoms): 438 s on one H200.", "DD-r²SCAN relaxation of the perfect supercell, and band edges in the primitive cell, in our DFT code (216 atoms): 19 s on one H200.", "HISS in our DFT code: both charges' relaxations, the points of both curves, and the searches for lower electronic states (216 atoms): 499 s on one H200.", "HISS relaxation of the perfect supercell, and band edges in the primitive cell, in our DFT code (216 atoms): 37 s on one H200.", "r²SCAN in our DFT code: both charges' relaxations, the points of both curves, and the searches for lower electronic states (216 atoms): 3,141 s on 32 vCPUs (Intel Xeon).", "r²SCAN relaxation of the perfect supercell, and band edges in the primitive cell, in our DFT code (216 atoms): 34 s on 32 vCPUs (AMD EPYC)."]}